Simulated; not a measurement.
{"formula": "K2TlCuCl6", "space_group": "I4/m", "property": "magnetic ground state among collinear orders", "method": {"name": "r²SCAN+rVV10", "program": "dft", "known_error": "On oxides and halides that come out as metals without a U in our tests, it told rightly whether a magnet has a net moment or is an antiferromagnet in 25 of 44, and gave moments to 32 of 38 that have no magnetic order. Its competing phases and elements may have used any of our builds. Put on one zero, their energies agreed within 0.13 meV per atom in nine of ten, but about one magnetic run in fifty ended in another state."}, "notes": ["The moments are spins alone, and a site's is that within a sphere whose radius is about 0.4 of its atom's shortest bond.", "The values with spin–orbit coupling rest on a further run, with no atom moved and the spins started along c. All the others leave it out.", "r²SCAN binds monovalent Cu in halides too weakly against divalent Cu and the metal, by 0.3 to 0.5 eV for each Cu atom in our tests against measurement. So it makes the real CuCl, CuBr and CuI unstable, and halides with less Cu too stable.", "Without a U, r²SCAN+rVV10 can turn an insulating oxide or halide with moments into a metal.", "r²SCAN+rVV10 can give a metal moments that are too large, or that the real one lacks, and can choose the wrong order."], "caution": "Some of these results are doubtful; see the notes after them.", "values": {"magnetic_order": "ferromagnetic", "kind_of_order_is_decided_in_this_method": false, "net_moment_μB_per_formula_unit": 0.09, "magnetisation_T": 0.004, "site_moments_μB": {"Cu": 0.09}, "spin_polarisation_at_fermi_level_percent": -57, "with_spin_orbit": {"net_spin_moment_μB_per_formula_unit": 0.06}, "without_it_on_the_same_k_points": {"net_spin_moment_μB_per_formula_unit": 0.06}, "list_of_orders": [{"order": "no moments", "energy_meV_per_magnetic_atom": -0.3}, {"order": "parallel spins", "energy_meV_per_magnetic_atom": 0}]}, "structure": {"cell": {"a": 6.953, "c": 10.454}, "sites": [["K", "4d", 0, 0.5, 0.25], ["Tl", "2a", 0, 0, 0], ["Cu", "2b", 0, 0, 0.5], ["Cl", "4e", 0, 0, 0.254], ["Cl", "8h", 0.2078, 0.3229, 0]], "relaxed_in": "r²SCAN+rVV10", "starting_structure": "a calculated one from the Open Quantum Materials Database"}, "ground_state": {"method": "r²SCAN+rVV10", "program": "dft", "energy_above_hull_meV_per_atom": 34}, "notes_on_the_results": {"notes": ["By their coarse meshes of k-points, the list's energies can be several meV off.", "The polarisation is averaged over about 0.1 eV, and is negative since it favours the minority spin.", "The magnetic order is undecided, since the lowest states are too close to rank with confidence. The values are for one of them.", "This is the lowest state found from four collinear starts. The list's distances and energies, per Cu, are from rougher runs with fewer k-points, on the structure relaxed from parallel spins. With the full k-points, and relaxed only where that promised a gain, the best other state lies 2.1 meV per Cu higher."]}}